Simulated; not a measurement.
{"film": "RhSi", "face": "MnP-type RhSi(011)", "precursor": "Rh(acac)(CO)2", "co_reactants": ["SiCl4", "H2"], "abbreviations": {"Hacac": "acetylacetone (enol), C5H8O2", "acac": "acetylacetonate, C5H7O2"}, "about": "A calculated cycle of thermal atomic layer deposition (ALD), in growth on one face of the film itself, so it says nothing of nucleation on another material. Its values are calculated, and use a measurement only where they say so. The precursor and the process may never have been tried, and volatility wasn't calculated. * marks an adsorbed species, (g) a gas and (s) a solid. Formulas show which atoms are joined, and no multiple bonds.", "caveat": "In rev-vdW-DF2's tests of this slab with Cl, CO and an adatom, a finer k-mesh than the energies' moved an energy of adsorption by up to 0.02 eV (1.2%), and more held layers by 0.05 eV (3.8%), where the percentages are of those energies' mean size. The film is taken to be this form of the crystal, though it may grow in another, or be amorphous.", "series": ["Thermal ALD on MnP-type RhSi(011) with SiCl4 and then H2, in which the metal's precursor changes", "Thermal ALD on MnP-type RhSi(011) from Rh(acac)(CO)2, in which the co-reactant changes", "Thermal ALD from Rh(acac)(CO)2 and SiCl4 and then H2, in which the film or its face changes"], "conditions": "Rh(acac)(CO)2 at 10 Pa for 2 s, then SiCl4 at 100 Pa for 10 s, then H2 at 100 Pa for 10 s, each followed by 5 s in vacuum.", "method": {"slab": "The slab was cut from the crystal at rev-vdW-DF2's lattice (a = 5.570, b = 3.107, c = 6.393 Å), and is 7.0 Å thick, with its lowest 50% of atoms held and Si outermost. In rev-vdW-DF2 it had the lowest surface energy of 38 endings of 9 low-index faces that aren't polar, each in its smallest cell, at chemical potentials midway between those of the film's equilibria with its two neighbouring solids.", "dft": "Plane-wave PAW DFT in our DFT code. Each adsorbed fragment and each step was calculated alone on a slab about 11 to 14 Å wide. Learned potentials proposed poses and paths, and rev-vdW-DF2 gave the structures and the adsorbates' harmonic vibrations. r²SCAN+rVV10, optB88-vdW and RPBE are single points on those. optB88-vdW is close kin to rev-vdW-DF2, so their agreement shows little. RPBE has no dispersion, and can leave a molecule unbound on those structures, which acts as a false barrier to its landing, so its kinetics means little for bulky precursors.", "network": "The steps were listed by rule: the loss of each ligand, the scissions of small fragments, chosen transfers of H and of ligands, and the ways to volatile products. A step outside that list may be faster. A metal complex or silane that any of our cycles doses is taken only in the pose in which it lands, even where a step makes it on the face. Some have a form that is lower by 0.2 to about 2 eV, so such a step can be far too slow. A larger ligand breaks down only by the one or two routes that a rough search with the learned potential PET-MAD found easiest, and takes H in one order. That choice matters: for one Ru precursor, adding other cycles' carbon fragments cut the growth 7 to 600 times, and the precursor's own deposition thousands of times.", "rates": "Harmonic transition-state theory, on the adsorbates' own modes less a saddle's lowest, with those under 50 cm⁻¹ raised to that, and ideal gases with their full entropy. There's no tunnelling, and equivalent paths count once. Diffusion and a molecule's landing in its adsorbed state are assumed to have no barrier. An atom joins or leaves a solid, with no barrier, as a bare adatom. On a flat face a lone one usually lies well above the solid, so the last ligand may leave more easily at a real step or island. A metal atom can also do so with one of the face's O, as at a kink, and in a further run with one halogen. Either can give etching, which may or may not be real. Where DFT's layers of a compound film's own elements, or of Al or Zn, gather into islands, atoms also pass straight between those and the solids, which can speed etching as well as growth, though a step's values are a lone adatom's. Other atoms first have to leave theirs.", "simulation": "Our own mean-field rate equations, with 15 sites a nm² and nothing fitted to measurements, ran from the clean face for up to 100 cycles. Residues can go on building up for thousands, so even a growth that isn't marked as still changing may later fall, or stop. By-products never return, one with a metal, Si or B but no C or H leaves no faster than its vapour pressure in that functional allows (where it isn't also a reactant, and the calculated solids and 100 Pa of O2 can make it up; RPBE's is often many powers of ten above the others', and can give false etching), and the face keeps its structure. In a cycle, residues stay on top and block the face, and a solid that their chemical potentials favour is only noted. The precursor was also run by itself, on the steps that all its cycles on this face share, and once more with its metal's carbides, nitrides, oxides and phosphides free to grow and one atomic layer of the film within reach. Any carbon of its own can also become graphite, with no barrier, in a third such run, and in no other. In those three its own O, and its N except on a nitride, are crowded as its other fragments are. No other solid has a surface of its own, so the model can miss the growth of an oxide that ends a real window. The cycles ended sooner only where they repeated exactly, or were very slow to integrate. Any others are marked as still changing if their deposit varied by over 5% plus 0.005 atoms a nm² in the last 30, unless they swing. A swing's mean can depend on the time steps. The metal and each calculated compound of the film's two elements can grow, with no barrier to nucleation or to mixing, though a bare metal atom reaches a compound only through its pure solid, and one atomic layer of the earlier film can react in each cycle, or in the whole of a reactant's run by itself. Many windows rest on that depth. Si or B that nothing takes up stays adsorbed, so its dose limits itself by assumption. Bare foreign adatoms that are under 1e-20 a site name no solid, unless the face also holds islands of them, or bare carbon chains. A gas whose solids weren't calculated is assumed to have another halide's vapour pressure: RhCl3 takes RhI3's. In rev-vdW-DF2 at 300 °C, 37 pairs of one metal's like chlorides, bromides and iodides, of which at least one was under 100 Pa, differed by a mean 0.8 powers of ten (6% of the free energy of vaporisation), and Mo's and Rh's fluorides by up to 4.", "crowding": "A fragment's binding weakens as in DFT's layers of it, or of one with the same two or more atoms other than H, and steeply beyond the densest, which a small cell can make too sharp for a large ligand. Any other, and NH3, is raised by the layer's spreading pressure times its van der Waals footprint, and if it's volatile by at most its binding. Any attraction in DFT's layers is left out, unless single atoms gather into islands. A gas with a calculated vapour pressure counts as volatile above 1e-4 Pa, a sharp switch that can itself start or stop the growth. Only this cycle's own layers lend their curves, so another cycle on this face may crowd the same fragment differently. A molecule that may lie on top of the layer takes almost no room, so one that evaporates slowly can pile up past a layer. A metal complex's saddle is raised as its reactants are, and any other by the mean of its two sides. There are no hydrogen bonds between unlike species, so NH3 and H2O are hindered too much. In 5678 of our rev-vdW-DF2 calculations of a fragment or a saddle in a layer of another, made after this rule was chosen, the mean rise was 0.52 eV, and 0.80 eV by this rule, whose mean error was 0.50 eV (77% of the rises' mean size). 40% of those layers were of O, CO, Cl or F, and 75% on pure metals. A full layer can jam, since a step's products need their whole size in it, which can give a false lack of growth. Growth can be very sensitive to those sizes: making one residue 7% smaller cut one cycle's a hundredfold, and giving fragments that differ only in H their own sizes, in place of one, moved some onsets by over 200 K, in several functionals alike. The model also assumes that H crowds only H, that bare metal atoms crowd only each other, that a co-reactant's own O, N, halogen, Si, B, Al or Zn species crowd only each other (but for O beside a halide or oxide precursor), and that all the rest crowd each other. In DFT's layers those groups do crowd each other. The assumption stands in for a real layer's defects and for reactions on top of it, so the groups' amounts can add up to more than a real face holds. One further run has a single group. Where a layer was calculated in two cells, and its lone fragment binds more strongly in the wider one than in the narrower, that gain is left out, as is any smaller repulsion."}, "checks_against_measurements": ["This model missed our pass mark against published processes (70% of each outcome right, and temperatures within 50 K, better than guessing their median and 75% in order). So did an earlier version, whose cases guided its changes. It ran at its own doses, on flat faces, and is fitted to no case, but wasn't built blind to any. Growth counted, self-limited or not, at any temperature that the paper tried, unless one foreign solid stayed favoured. The figures are rev-vdW-DF2's. Its new cases are too few for a pass. Of 6 processes that grew the metal, it grew it in 3, but all of those are just old cases with one more dose. In 6 that grew an oxide or a nitride, it grew no metal, but nothing else either. For 7 precursors, its temperatures of decomposition were a mean 219 K from the published ones (42% of the absolute temperature; +162 K with its sign), or 120 K (23%; +40 K) if their carbon can become graphite, against 85 K for guessing their median. Many of the published ones are only upper bounds, and one is disputed. On the old cases, which are no test of the changes, it grew the metal in 19 of the 24 that did (RPBE in 4, and rev-vdW-DF2 in 2 if every adsorbate crowds every other), and wrongly in 3 of the 11 that didn't. It was off by 78 K (16%; +58 K) in 18 lowest reported temperatures of growth, against 47 K for guessing, and by 267 K (50%; +255 K) in 8 of decomposition, or 126 K (24%; +37 K) with graphite, against 86 K. Temperatures outside 50 to 650 °C count as those ends, and without graphite 9 of the 15 precursors didn't decompose below 650 °C. Most of the processes that grew the metal burn the ligands of Ru, Rh or Ir, and none confirms the model's growth from a chloride, or of a silicide or an aluminide.", "Against the tabulated enthalpies of 26 whole reactions of 12 precursors (halides, carbonyls and RuO₄), for each molecule of precursor, the mean absolute error was 1.57 eV (47% of the mean size) in rev-vdW-DF2, 1.59 (47%) in r²SCAN+rVV10, 1.94 (57%) in optB88-vdW and 1.76 (52%) in RPBE. Every one was too far uphill in every method, so the methods' spread doesn't show this error. VASP repeated three of them in all but RPBE, and was a further 0.05 to 0.36 eV uphill (2% to 13% of the error). In rev-vdW-DF2, 93 differences between them of over 0.3 eV (5.1 on average) were 15% off, and 95% had the right sign. So rev-vdW-DF2 missed our pass mark (0.5 eV and 15%). For 3 that burn two precursors' ligands, the mean absolute error was 5.53 eV (8.9% of the mean size) in rev-vdW-DF2, 4.46 (7.1%) in r²SCAN+rVV10, 5.67 (9.1%) in optB88-vdW and 4.88 (7.8%) in RPBE. So rev-vdW-DF2 missed our pass mark (the same).", "Against 15 barriers of small molecules on Ru, Rh, Ir and NiAl, derived from measurements (three are those of functionals that match molecular beams, one of them RPBE), the mean absolute error was 0.41 eV (46% of the mean size) in rev-vdW-DF2, 0.50 (55%) in r²SCAN+rVV10, 0.35 (39%) in optB88-vdW and 0.16 (18%) in RPBE. On average rev-vdW-DF2 put the 7 from the gas 0.56 eV (77%) too low, the 5 splittings on the surface 0.29 eV (31%) too low and the 3 recombinations 0.28 eV (22%) too high. In rev-vdW-DF2, 29 differences between them of over 0.2 eV (0.87 on average) were 58% off, and 86% had the right sign. So rev-vdW-DF2 missed our pass mark (0.2 eV and 25%, with differences under 50% off and 85% right in sign). RPBE met it. Trends between faces are barely tested. No measured case had a halogen, a precursor or a large ligand, or was on Mo or a silicide.", "Against 9 binding energies of H, O and small molecules on Ru, Rh and Ir, derived from measurements, the mean absolute error was 0.33 eV (29% of the mean size) in rev-vdW-DF2, 0.49 (43%) in r²SCAN+rVV10, 0.33 (29%) in optB88-vdW and 0.29 (25%) in RPBE. In rev-vdW-DF2, all of them were too strong. RPBE's error is mostly that of NH₃ and two alkanes, which it binds too weakly or not at all. In rev-vdW-DF2, 7 differences between them of over 0.2 eV (0.61 on average) were 25% off, and 100% had the right sign. So rev-vdW-DF2 missed our pass mark (0.2 eV and 25%, with differences under 50% off and 85% right in sign). Trends between faces are barely tested. No measured case had a halogen, a precursor or a large ligand, or was on Mo or a compound."], "this_network": {"fragments": 83, "steps": {"with a saddle": 115, "with no saddle on their lowest proposed path": 2, "with an estimated top": 4, "dropped, since a fragment of theirs falls apart by itself": 1}, "layers": 17}, "how_steps_are_given": "Each functional's list is the reaction energy and the barrier (electronic, in eV), and log10 of the rate constant per second at 200, 300 and 400 °C. All are for the bare face, and count from reactants that lie apart, so crowding changes them. A rate is the constant times each reactant's coverage, and a landing's is for one site at its dose's pressure. The bonds and the prefactor are rev-vdW-DF2's, and the prefactor goes with the electronic barrier at 300 °C. The lists of fastest steps rank only scissions, chosen transfers and desorption, and not additions or most other reverse steps, which may be faster.", "cycle": {"simulation": "rev-vdW-DF2's at 350 °C", "outcome": "self-limited growth, off the film's composition, with solid C favoured", "its last cycle's balance for each Rh atom, to two figures, without traces but with side reactions, which an endless supply of gas can make huge": "Rh(acac)(CO)2(g) + 0.13 SiCl4(g) + 0.78 H2(g) → 0.12 Rh2Si(s) + 0.75 Rh(s) + 0.2 CH3CHCH2(g) + 0.74 CH3CCH(g) + CH2CO(g) + 0.063 C2H2(g) + 2 CO(g) + 0.51 HCl(g) + 0.89 H2O(g)", "route": "One closed route along that cycle's net flows, for one unit of Rh. Others run beside it, so its net reaction needn't be the balance. On balance this route takes up no SiCl4.", "net": {"reaction": "Rh(acac)(CO)2(g) + 1/2 H2(g) → Rh(s) + CH3CCH(g) + CH2CO(g) + 2 CO(g) + H2O(g)", "electronic energy, and free energy at 200, 300 and 400 °C with each gas at 1 bar, in eV": {"rev-vdW-DF2": [4.47, 1.53, 0.97, 0.42], "r²SCAN+rVV10": [4.76, 1.83, 1.27, 0.71], "optB88-vdW": [4.46, 1.53, 0.97, 0.41], "RPBE": [3.95, 1.02, 0.46, -0.09]}, "agreement": "The functionals agree on the sign at 300 °C, where they differ by up to 0.81 eV, or 88% of its mean size.", "by_other_methods": {"about": "Enthalpy at 298 K, partly from measurement. The gases and the solid's free atoms are in each method, in Gaussians, with rev-vdW-DF2's vibrations. The atoms condense by their elements' measured enthalpies of sublimation (CRC Handbook, 2000), and a compound forms from its elements in rev-vdW-DF2. It has no spin–orbit coupling, whose lowering of a heavy atom would put deposition further downhill. No rate or simulation uses it. Against the tabulated enthalpies of 12 reductions of gaseous halides and oxides by H₂, the mean absolute error was 0.46 eV (20% of the mean size) in ωB97M-V, 0.55 (23%) in ωB97M(2) and 0.35 (15%) in CCSD(T). So ωB97M-V missed our pass mark (0.5 eV and 15%). On the 26 reactions by which the slabs' methods were checked, the mean absolute error was 0.72 eV (21% of the mean size) in ωB97M-V, 0.85 (25%) in ωB97M(2) and 0.32 (9.4%) in CCSD(T). On the 3 that burn ligands, the mean absolute error was 1.68 eV (2.7% of the mean size) in ωB97M-V, 1.68 (2.7%) in ωB97M(2) and 0.32 (2.1%) in CCSD(T) (on the 1 that gave a value). No scored case had Rh or Ir.", "enthalpy_at_25_°C_eV": {"CCSD(T)": 3.28, "ωB97M-V": 2.94, "ωB97M(2)": 3.55}}}, "doses": [{"dose": "Rh(acac)(CO)2", "sum": "Rh(acac)(CO)2(g) → Rh(s) + CH3C(CH)O* + CH2CO(g) + 2 CO(g) + 1/2 H2(g)", "steps": [{"step": "Rh(acac)(CO)2(g) → Rh(acac)(CO)2*", "rev-vdW-DF2": [-2.92, 0.0, 3.7, 3.7, 3.6], "r²SCAN+rVV10": [-3.29, 0.0, 3.7, 3.7, 3.6], "optB88-vdW": [-2.93, 0.0, 3.7, 3.7, 3.6], "RPBE": [-0.91, 0.0, 3.7, 3.7, 3.6]}, {"step": "Rh(acac)(CO)2* → Rh(CO)2* + acac*", "rev-vdW-DF2": [-0.92, 0.1, 11.7, 11.9, 12.0], "r²SCAN+rVV10": [-0.94, 0.17, 10.9, 11.3, 11.5], "optB88-vdW": [-0.85, 0.05, 12.2, 12.3, 12.4], "RPBE": [-0.64, 0.0, 13.0, 13.0, 13.0], "bonds_at_the_saddle": "Rh–O 2.37 Å", "log10_prefactor": 12.8}, {"step": "acac* → CH3C(O)CHC(CH2)O* + H*", "rev-vdW-DF2": [-0.22, 0.57, 9.1, 10.0, 10.5], "r²SCAN+rVV10": [-0.25, 0.61, 8.7, 9.6, 10.2], "optB88-vdW": [-0.34, 0.51, 9.7, 10.4, 10.9], "RPBE": [-0.31, 0.51, 9.7, 10.4, 10.9], "bonds_at_the_saddle": "C–H 1.71 Å", "log10_prefactor": 14.9}, {"step": "CH3C(O)CHC(CH2)O* → CH3C(CH)O* + CH2CO*", "rev-vdW-DF2": [0.45, 1.24, -0.1, 2.2, 3.7], "r²SCAN+rVV10": [0.34, 1.3, -0.7, 1.6, 3.3], "optB88-vdW": [0.6, 1.35, -1.3, 1.2, 2.9], "RPBE": [0.26, 1.23, 0.1, 2.3, 3.8], "bonds_at_the_saddle": "C–C 2.13 Å", "log10_prefactor": 13.1}, {"step": "Rh(CO)2* → Rh(CO)* + CO*", "rev-vdW-DF2": [0.56, 0.96, 2.6, 4.3, 5.6], "r²SCAN+rVV10": [0.66, 1.05, 1.6, 3.5, 4.9], "optB88-vdW": [0.55, 0.87, 3.5, 5.1, 6.2], "RPBE": [0.63, 5.1, 6.4, 7.3], "bonds_at_the_saddle": "Rh–C 2.52 Å", "log10_prefactor": 12.8}, {"step": "CH2CO* → CH2CO(g)", "rev-vdW-DF2": [1.69, 1.69, 1.0, 4.0, 6.1], "r²SCAN+rVV10": [1.94, 1.94, -1.6, 1.8, 4.2], "optB88-vdW": [1.63, 1.63, 1.7, 4.6, 6.6], "RPBE": [0.87, 0.87, 9.8, 11.2, 12.3], "log10_prefactor": 18.9}, {"step": "Rh(CO)* → Rh* + CO*", "rev-vdW-DF2": [0.85, 1.24, -0.5, 1.8, 3.4], "r²SCAN+rVV10": [0.98, 1.32, -1.3, 1.1, 2.9], "optB88-vdW": [0.84, 1.16, 0.4, 2.5, 4.0], "RPBE": [0.93, 1.08, 1.3, 3.3, 4.7], "bonds_at_the_saddle": "Rh–C 2.69 Å", "log10_prefactor": 12.7}, {"step": "CO* → CO(g)", "times": "2", "rev-vdW-DF2": [1.28, 1.28, 3.1, 5.3, 6.8], "r²SCAN+rVV10": [1.32, 1.32, 2.7, 5.0, 6.5], "optB88-vdW": [1.23, 1.23, 3.6, 5.7, 7.2], "RPBE": [0.81, 0.81, 8.1, 9.4, 10.4], "log10_prefactor": 16.6}, {"step": "2 H* → H2*", "times": "1/2", "note": "Its top is the highest of several saddles.", "rev-vdW-DF2": [0.52, 0.73, 6.4, 7.7, 8.5], "r²SCAN+rVV10": [0.69, 0.84, 5.3, 6.7, 7.7], "optB88-vdW": [0.55, 0.88, 4.9, 6.4, 7.5], "RPBE": [0.46, 0.84, 5.3, 6.7, 7.7], "bonds_at_the_saddle": "H–H 1.30 Å", "log10_prefactor": 14.1}, {"step": "H2* → H2(g)", "times": "1/2", "rev-vdW-DF2": [0.05, 0.05, 11.7, 11.7, 11.6], "r²SCAN+rVV10": [0.05, 0.05, 11.7, 11.7, 11.6], "optB88-vdW": [0.07, 0.07, 11.6, 11.5, 11.5], "RPBE": [-0.01, 0.0, 12.4, 12.3, 12.1], "log10_prefactor": 12.2}, {"step": "Rh* → Rh(s)", "reaction_energy_eV": {"rev-vdW-DF2": -0.7, "r²SCAN+rVV10": -0.77, "optB88-vdW": -0.65, "RPBE": -0.54}}]}, {"dose": "H2", "sum": "CH3C(CH)O* + H2(g) → CH3CCH(g) + H2O(g)", "steps": [{"step": "CH3C(CH)O* → CH3C(C)O* + H*", "rev-vdW-DF2": [0.83, 1.4, -0.4, 2.0, 3.7], "r²SCAN+rVV10": [0.82, 1.44, -0.8, 1.7, 3.4], "optB88-vdW": [0.81, 1.46, -1.0, 1.5, 3.3], "RPBE": [0.82, 1.51, -1.5, 1.1, 2.9], "bonds_at_the_saddle": "C–H 1.64 Å", "log10_prefactor": 14.3}, {"step": "CH3C(C)O* → CH3CC* + O*", "rev-vdW-DF2": [0.67, 1.56, -2.3, 0.6, 2.6], "r²SCAN+rVV10": [0.71, 1.67, -3.4, -0.4, 1.8], "optB88-vdW": [0.61, 1.42, -0.8, 1.8, 3.6], "RPBE": [0.74, 1.46, -1.2, 1.5, 3.3], "bonds_at_the_saddle": "C–O 2.23 Å", "log10_prefactor": 14.3}, {"step": "H2(g) → H2*", "rev-vdW-DF2": [-0.05, 0.0, 5.8, 5.7, 5.7], "r²SCAN+rVV10": [-0.05, 0.0, 5.8, 5.7, 5.7], "optB88-vdW": [-0.07, 0.0, 5.8, 5.7, 5.7], "RPBE": [0.01, 0.01, 5.8, 5.7, 5.7]}, {"step": "H2* → 2 H*", "note": "Its top is the highest of several saddles.", "rev-vdW-DF2": [-0.52, 0.21, 8.6, 8.8, 9.0], "r²SCAN+rVV10": [-0.69, 0.15, 9.3, 9.4, 9.5], "optB88-vdW": [-0.55, 0.32, 7.4, 7.8, 8.1], "RPBE": [-0.46, 0.39, 6.7, 7.3, 7.7], "bonds_at_the_saddle": "H–H 1.30 Å", "log10_prefactor": 10.7}, {"step": "CH3CC* + H* → CH3CCH*", "rev-vdW-DF2": [-0.6, 0.58, 7.1, 8.2, 8.9], "r²SCAN+rVV10": [-0.57, 0.63, 6.7, 7.8, 8.6], "optB88-vdW": [-0.63, 0.66, 6.3, 7.5, 8.3], "RPBE": [-0.59, 0.69, 6.0, 7.2, 8.1], "bonds_at_the_saddle": "C–H 1.60 Å", "log10_prefactor": 13.3}, {"step": "CH3CCH* → CH3CCH(g)", "rev-vdW-DF2": [2.09, 2.09, -3.6, 0.1, 2.7], "r²SCAN+rVV10": [2.29, 2.29, -5.8, -1.7, 1.2], "optB88-vdW": [2.06, 2.06, -3.3, 0.4, 2.9], "RPBE": [1.3, 1.3, 4.8, 7.1, 8.6], "log10_prefactor": 18.5}, {"step": "H* + O* → OH*", "rev-vdW-DF2": [-1.08, 0.44, 9.0, 9.7, 10.2], "r²SCAN+rVV10": [-1.16, 0.5, 8.4, 9.2, 9.8], "optB88-vdW": [-1.0, 0.54, 7.9, 8.8, 9.5], "RPBE": [-1.16, 0.42, 9.2, 9.9, 10.4], "bonds_at_the_saddle": "O–H 1.62 Å", "log10_prefactor": 13.6}, {"step": "OH* + H* → H2O*", "rev-vdW-DF2": [0.85, 1.15, 1.0, 3.0, 4.5], "r²SCAN+rVV10": [0.95, 1.26, -0.2, 2.0, 3.6], "optB88-vdW": [0.98, 1.3, -0.6, 1.7, 3.3], "RPBE": [0.91, 1.28, -0.4, 1.9, 3.5], "bonds_at_the_saddle": "O–H 1.26 Å", "log10_prefactor": 13.1}, {"step": "H2O* → H2O(g)", "rev-vdW-DF2": [0.65, 0.65, 9.1, 10.1, 10.8], "r²SCAN+rVV10": [0.77, 0.77, 7.9, 9.1, 10.0], "optB88-vdW": [0.63, 0.63, 9.3, 10.3, 11.0], "RPBE": [0.27, 0.27, 13.0, 13.1, 13.1], "log10_prefactor": 15.9}]}]}, "competing_reactions": {"fastest_steps_of_each_reactant_and_ligand": {"Rh(acac)(CO)2*": [{"step": "Rh(acac)(CO)2* → Rh(CO)2* + acac*", "values": "as above"}, {"step": "Rh(acac)(CO)2* → Rh(CH3C(O)CHC(CH2)O)(CO)2* + H*", "rev-vdW-DF2": [-0.12, 0.38, 10.0, 10.5, 10.8], "r²SCAN+rVV10": [-0.19, 0.33, 10.5, 10.9, 11.2], "optB88-vdW": [-0.18, 0.33, 10.5, 10.9, 11.2], "RPBE": [-0.19, 0.32, 10.7, 11.0, 11.3], "bonds_at_the_saddle": "C–H 1.53 Å", "log10_prefactor": 13.8}, {"step": "Rh(acac)(CO)2* + H* → Rh(CO)2* + Hacac*", "note": "Its top isn't a converged saddle, but is held where a learned potential's was.", "rev-vdW-DF2": [-0.41, 6.6, 7.8, 8.7], "r²SCAN+rVV10": [-0.35, 0.8, 5.8, 7.1, 8.1], "optB88-vdW": [-0.39, 0.83, 5.4, 6.8, 7.8], "RPBE": [-0.5, 0.69, 6.9, 8.1, 8.9], "log10_prefactor": 14.2}, {"step": "Rh(acac)(CO)2* → Rh(acac)(CO)2(g)", "rev-vdW-DF2": [2.92, 2.92, -12.3, -6.9, -3.2], "r²SCAN+rVV10": [3.29, 3.29, -16.2, -10.2, -6.0], "optB88-vdW": [2.93, 2.93, -12.4, -7.0, -3.3], "RPBE": [0.91, 0.91, 9.1, 10.7, 11.8], "log10_prefactor": 18.7}], "SiCl4*": [{"step": "SiCl4* → SiCl4(g)", "rev-vdW-DF2": [0.43, 0.43, 11.7, 12.3, 12.6], "r²SCAN+rVV10": [0.51, 0.51, 10.9, 11.6, 12.1], "optB88-vdW": [0.56, 0.56, 10.4, 11.2, 11.7], "RPBE": [-0.28, 0.0, 13.0, 13.1, 13.1], "log10_prefactor": 16.1}, {"step": "SiCl4* → SiCl3* + Cl*", "rev-vdW-DF2": [-1.37, 0.88, 3.3, 4.9, 6.0], "r²SCAN+rVV10": [-1.42, 1.02, 1.8, 3.7, 5.0], "optB88-vdW": [-1.32, 0.88, 3.3, 4.9, 6.0], "RPBE": [-0.91, 1.16, 0.3, 2.5, 4.0], "bonds_at_the_saddle": "Cl–Si 2.15 Å", "log10_prefactor": 12.6}], "H2*": [{"step": "H2* → H2(g)", "values": "as above"}, {"step": "H2* → 2 H*", "values": "as above"}], "acac*": [{"step": "acac* → CH3C(O)CHC(CH2)O* + H*", "values": "as above"}], "CO*": [{"step": "CO* → CO(g)", "values": "as above"}, {"step": "CO* → C* + O*", "rev-vdW-DF2": [1.58, 2.48, -13.8, -9.2, -6.0], "r²SCAN+rVV10": [1.52, 2.57, -14.7, -10.0, -6.7], "optB88-vdW": [1.5, 2.41, -13.0, -8.6, -5.5], "RPBE": [1.65, 2.48, -13.8, -9.2, -6.0], "bonds_at_the_saddle": "C–O 2.26 Å", "log10_prefactor": 12.6}]}, "the_precursor_alone": {"about": "One dose and purge of the precursor on the clean face at 400 °C, in rev-vdW-DF2's simulation.", "gases_given_off_less_taken_up_per_nm2": {"CO(g)": 13, "Rh(acac)(CO)2(g)": -6.3, "CH2CO(g)": 6.2, "H2(g)": 4.1, "CH3CCH(g)": 1.3, "CH3(g)": 0.03, "H2O(g)": 0.018}, "left_on_each_nm2": {"CH3C(CH)O*": 2.9, "CH3C(C)O*": 2.1, "O*": 1.3}, "one_of_its_routes": "3/2 RhSi(s) + Rh(acac)(CO)2(g) → 1/2 Rh5Si3(s) + CH3C(CH)O* + CH2CO(g) + 2 CO(g) + 1/2 H2(g)", "steps": [{"step": "Rh(acac)(CO)2(g) → Rh(acac)(CO)2*", "values": "as above"}, {"step": "Rh(acac)(CO)2* → Rh(CO)2* + acac*", "values": "as above"}, {"step": "acac* → CH3C(O)CHC(CH2)O* + H*", "values": "as above"}, {"step": "CH3C(O)CHC(CH2)O* → CH3C(CH)O* + CH2CO*", "values": "as above"}, {"step": "Rh(CO)2* → Rh(CO)* + CO*", "values": "as above"}, {"step": "CH2CO* → CH2CO(g)", "values": "as above"}, {"step": "Rh(CO)* → Rh* + CO*", "values": "as above"}, {"step": "CO* → CO(g)", "times": "2", "values": "as above"}, {"step": "2 H* → H2*", "times": "1/2", "values": "as above"}, {"step": "H2* → H2(g)", "times": "1/2", "values": "as above"}, {"step": "Rh* → Rh(s)", "values": "as above"}, {"step": "5/2 RhSi(s) → 1/2 Rh5Si3(s) + Si*", "times": "3/5", "reaction_energy_eV": {"rev-vdW-DF2": 0.69, "r²SCAN+rVV10": 0.85, "optB88-vdW": 0.67, "RPBE": 0.67}}, {"step": "3/4 Rh(s) + Si* → 1/4 Rh3Si4(s)", "times": "4/3", "reaction_energy_eV": {"rev-vdW-DF2": -0.84, "r²SCAN+rVV10": -1.01, "optB88-vdW": -0.78, "RPBE": -0.84}}, {"step": "5/11 Rh3Si4(s) → 3/11 Rh5Si3(s) + Si*", "times": "11/15", "reaction_energy_eV": {"rev-vdW-DF2": 0.23, "r²SCAN+rVV10": 0.37, "optB88-vdW": 0.22, "RPBE": 0.23}}]}, "by_thermodynamics": {"about": "Each reactant's most favourable overall reaction by itself or with the film, whatever its rate, among the calculated solids and this network's gases, by rev-vdW-DF2's free energy at 300 °C.", "Rh(acac)(CO)2": {"reaction": "13/2 RhSi(s) + Rh(acac)(CO)2(g) → 3/2 Rh5Si3(s) + 2 SiO2(s) + 21/4 C(s) + 7/4 CH4(g)", "electronic energy, and free energy at 200, 300 and 400 °C with each gas at 1 bar, in eV": {"rev-vdW-DF2": [-10.67, -10.49, -10.44, -10.39], "r²SCAN+rVV10": [-11.58, -11.4, -11.36, -11.3], "optB88-vdW": [-11.12, -10.94, -10.9, -10.84], "RPBE": [-8.37, -8.19, -8.15, -8.1]}, "agreement": "The functionals agree on the sign at 300 °C, where they differ by up to 3.21 eV, or 31% of its mean size."}, "SiCl4": "none", "H2": "none"}, "decomposition_in_the_gas": {"method": "Single points in Gaussian bases in our DFT code, on PBE0-D3(BJ) structures, for the single steps that a search with the learned potential OrbMol-v2 found likeliest. Saddles have transition-state theory's rates, and bonds that break without one a ceiling, from rejoining at every collision. The rates are for 10 Pa of the vapour in 100 Pa of N2, and are forward ones alone, so less is lost where the products rejoin. Surfaces, chains and routes of several steps aren't counted, and can be far faster. Against 5 measured rates of silanes' and aluminium alkyls' eliminations at high pressure, the rates were off by a mean factor of 18.1 in ωB97M-V, 19.8 in PBE0-D3(BJ) and 86.0 in r²SCAN-D4. As free-energy barriers, in ωB97M-V, 8 differences between them of over 0.2 eV (0.68 on average) were 29% off, and 100% had the right sign. So ωB97M-V missed our pass mark (tenfold, with differences under 50% off and 85% right in sign). No transition metal's rate was checked, nor the slowing at low pressure. These rates aren't in the simulation.", "Rh(acac)(CO)2": {"no_result": "It isn't given here."}, "SiCl4": {"fastest_at_400_°C": "SiCl4 → SiCl3 + Cl", "log10 of a ceiling on the calculated channels' forward rate per second at 200, 300 and 400 °C": {"ωB97M-V": [-33.7, -25.2, -19.3], "PBE0-D3(BJ)": [-31.8, -23.6, -18.0], "r²SCAN-D4": [-31.6, -23.5, -17.9], "ωB97M(2)": [-33.3, -24.9, -19.1], "CCSD(T)": [-32.7, -24.4, -18.6]}}, "H2": {"fastest_at_400_°C": "H2 → 2 H", "log10 of a ceiling on the calculated channels' forward rate per second at 200, 300 and 400 °C": {"ωB97M-V": [-39.8, -31.6, -25.8], "PBE0-D3(BJ)": [-38.0, -30.1, -24.5], "r²SCAN-D4": [-39.4, -31.3, -25.6], "ωB97M(2)": [-39.8, -31.6, -25.8], "CCSD(T)": [-40.2, -31.9, -26.1]}}}}, "simulated_growth": {"about": "Simulated every 25 °C. Growth is the metal's atoms a nm² in the last cycle, and counts from 0.15. It's unlimited, as in chemical vapour deposition, if it's over 30 or if a dose of the precursor by itself still deposits over a quarter as much after 200 to 1,900 s of it, on the shared steps, which lack any traps or routes that this cycle's add. That deposit may then still be changing, by tenfold or more. What one reactant deposits otherwise is named at about that share, and etching is a net loss of the metal. Such rates assume an endless supply of gas. Self-limited growth needn't be saturated, since the cycle may clear the residues that stop a reactant by itself. A window is where growth is self-limited, the metal's share of the deposit is within 9 at.% of the film's, the precursor doesn't go on depositing with its residues, and no foreign solid is named. One is named only if it's favoured at the end of every dose (in unlimited growth, of the precursor's), among the elements and the incomplete set of compounds, nearly all binary, that were calculated. The face also has to hold over one atom a nm² of each of its foreign elements, even if only in whole ligands, so a solid may be favoured within a window too. Of several, the one that gains most for each of its atoms is named, though another may be more stable. Here the precursor by itself gets up to 2,900 s, which end in up to 600 doses of 2 s. Wherever growth passed those tests as self-limited, up to five cycles were also run with the precursor's dose 100 times as long, and likewise with that of any co-reactant with Al or Zn. The precursor's part of a deposit is its metal, and that co-reactant's is all the rest. Unless that part was then under 4.5 atoms a nm², or under 7.5 times the usual growth, whole runs followed with the dose 10 and 100 times as long, and one that swings gives its mean. A rise from one length to the next is steep if each usual dose's length adds over 0.15 atoms a nm², and over a quarter of the usual growth. Growth doesn't count as self-limited where that part passes 45 atoms a nm² (80 for the precursor on a metal, with a co-reactant of Si or B, or with one of Al or Zn where the precursor alone deposits under 0.15) with or after a steep rise, even if it then levels off. Where the hundredfold dose gave under 45, but over 13.5 and over 22.5 times the usual growth, a dose 1,000 times as long was run too, which counts only if its own rise is steep. All those runs start from the clean face, which a longer dose can poison sooner, so a rise can be missed. The amounts are given up to 400 °C, and not for the further runs. All four functionals put every checked deposition from a halide, a carbonyl or RuO4 too far uphill, by about half of its enthalpy's mean size, so a lack of growth, or etching, may be false even where they agree.", "doubt": "Any metal from the precursor by itself grows at this compound face's rates, though it would soon cover the face, so such growth may be false. As the precursor lands, a ligand already lets go of much of its hold on the metal, so its binding includes that, and its first barriers aren't those of the whole molecule. Whether a search finds such a form is partly chance, and can make similar precursors' binding differ by over 2 eV. The precursor's carbon has no sink in the model's main runs, so any that stays shuts the face, and limits the growth by assumption. A lack of deposition by the precursor alone, or a window's upper end, is therefore no sign that it's stable. In the other limit, if its carbon can also become graphite with no barrier, which may be too easy, the precursor alone first goes on depositing at 575 °C in rev-vdW-DF2. Only bare C atoms and chains become graphite, so any other fragments can jam the face, and delay that by over 100 K.", "rev-vdW-DF2": {"outcomes": {"50 to 125 °C": "no growth of RhSi", "150 to 275 °C": "no growth of RhSi, with solid SiO2 favoured", "300 to 325 °C": "self-limited growth, off the film's composition", "350 to 375 °C": "self-limited growth, off the film's composition, with solid C favoured", "400 to 650 °C": "self-limited growth, off the film's composition"}, "°C": [100, 150, 200, 250, 300, 350, 400], "Rh in a cycle": [0.026, 0, 0, 0, 0.6, 3.0, 5.7], "Si in a cycle": [0, 0, 0, 0.018, 0.13, 0.37, 0.55], "Rh from the precursor alone, with no sink for its carbon": [0, 0, 0, 0, 0, 0, 0], "Rh from the precursor alone, if its residues can form solids, and its carbon graphite, with no barrier": [0, 0, 0, 0, 0, 0, 0], "still_changing_in_the_last_cycle": "125 to 150 °C", "earlier_cycles_that_did_grow_where_the_last_doesn't,_if_ten_or_more": {"175 °C": 13}, "C left in broken ligands by its first dose": [9.6, 8.8, 9.4, 19, 19, 18, 15], "at_275_°C_where_the_cycles_give_no_growth": {"left_on_each_nm2": {"CH3C(CH)O*": 5.4, "SiClOC(CH3)(CHC(CH3)(O))*": 0.5, "Cl*": 0.26, "CH3C(C)O*": 0.14}, "most_limiting_step": "CH3C(C)O* → CH3CC* + O*, in the dose and purge of H2. Its barrier on the bare face is 1.56 eV. Made ten times faster both ways, it raises the growth a few cycles later from 0.0059 to 0.022, the most of 19 tried that pile up no residue. Over the last 20 of 200 more cycles the mean growth is 0.26 with that haste, and 0.0058 without."}}, "r²SCAN+rVV10": {"outcomes": {"50 to 100 °C": "no growth of RhSi", "125 °C": "no growth of RhSi, with solid SiO2 favoured", "150 °C": "no growth of RhSi", "175 to 300 °C": "no growth of RhSi, with solid SiO2 favoured", "325 to 650 °C": "self-limited growth, off the film's composition"}, "°C": [100, 150, 200, 250, 300, 350, 400], "Rh in a cycle": [0, 0.019, 0, 0, 0, 0.66, 5.0], "Si in a cycle": [0, 0, 0, 0, 0.021, 0.11, 0.29], "Rh from the precursor alone, with no sink for its carbon": [0, 0, 0, 0, 0, 0, 0], "Rh from the precursor alone, if its residues can form solids, and its carbon graphite, with no barrier": [0, 0, 0, 0, 0, 0, 0], "still_changing_in_the_last_cycle": "175 °C", "earlier_cycles_that_did_grow_where_the_last_doesn't,_if_ten_or_more": {"200 °C": 17}, "C left in broken ligands by its first dose": [9.7, 9.5, 7.4, 12, 18, 18, 9.8], "at_300_°C_where_the_cycles_give_no_growth": {"left_on_each_nm2": {"CH3C(CH)O*": 5.4, "Cl*": 0.81, "SiClOC(CH3)(CHC(CH3)(O))*": 0.16, "CH3C(C)O*": 0.14}, "most_limiting_step": "CH3C(C)O* → CH3CC* + O*, in the dose and purge of SiCl4. Its barrier on the bare face is 1.67 eV. Made ten times faster both ways, it raises the growth a few cycles later from 0.0043 to 0.12, the most of 21 tried that pile up no residue. Over the last 20 of 200 more cycles the mean growth is 0.12 with that haste, and 0.0088 without."}}, "optB88-vdW": {"outcomes": {"50 to 75 °C": "no growth of RhSi", "100 to 225 °C": "no growth of RhSi, with solid SiO2 favoured", "250 to 325 °C": "self-limited growth, off the film's composition, with solid SiO2 favoured", "350 to 650 °C": "self-limited growth, off the film's composition"}, "°C": [100, 150, 200, 250, 300, 350, 400], "Rh in a cycle": [0, 0.015, 0, 0.22, 1.8, 5.6, 5.8], "Si in a cycle": [0, 0, 0, 0.017, 0.11, 0.45, 0.76], "Rh from the precursor alone, with no sink for its carbon": [0, 0, 0, 0, 0, 0, 0], "Rh from the precursor alone, if its residues can form solids, and its carbon graphite, with no barrier": [0, 0, 0, 0, 0, 0, 0], "still_changing_in_the_last_cycle": "100 °C", "earlier_cycles_that_did_grow_where_the_last_doesn't,_if_ten_or_more": {"125 °C": 11}, "C left in broken ligands by its first dose": [9.9, 10, 19, 16, 19, 17, 0.63], "at_225_°C_where_the_cycles_give_no_growth": {"left_on_each_nm2": {"CH3C(CH)O*": 5.6, "Cl*": 2.6}, "most_limiting_step": "The face is still slowly filling with C and O, of which the doses remove less than they bring."}}, "RPBE": {"outcomes": {"50 to 100 °C": "no growth of RhSi", "125 to 200 °C": "no growth of RhSi, with solid SiO2 favoured", "225 °C": "no growth of RhSi", "250 to 650 °C": "self-limited growth, off the film's composition"}, "°C": [100, 150, 200, 250, 300, 350, 400], "Rh in a cycle": [0.016, 0, 0, 0.28, 1.9, 5.4, 5.9], "Si in a cycle": [0, 0, 0, 0, 0, 0, 0], "Rh from the precursor alone, with no sink for its carbon": [0, 0, 0, 0, 0, 0, 0], "Rh from the precursor alone, if its residues can form solids, and its carbon graphite, with no barrier": [0, 0, 0, 0, 0, 0, 0], "still_changing_in_the_last_cycle": "225 °C", "earlier_cycles_that_did_grow_where_the_last_doesn't,_if_ten_or_more": {"125 °C": 13}, "C left in broken ligands by its first dose": [3.4, 4.5, 12, 17, 16, 13, 4.5], "at_225_°C_where_the_cycles_give_no_growth": {"left_on_each_nm2": {"CH3C(CH)O*": 4.8, "OH*": 0.64, "Rh*": 0.18, "CH3C(C)O*": 0.053}, "most_limiting_step": "CH3C(C)O* → CH3CC* + O*, in the dose and purge of H2. Its barrier on the bare face is 1.46 eV. Made ten times faster both ways, it raises the growth a few cycles later from 0.034 to 0.054, the most of 19 tried that pile up no residue. Over the last 20 of 200 more cycles the mean growth is 0.1 with that haste, and 0.035 without."}}, "rev-vdW-DF2, if every adsorbate crowds every other": {"50 to 75 °C": "no growth of RhSi", "100 to 325 °C": "no growth of RhSi, with solid SiO2 favoured", "350 °C": "self-limited growth, off the film's composition, with solid C favoured", "375 to 575 °C": "self-limited growth, off the film's composition", "600 to 650 °C": "unlimited growth, off the film's composition, with solid SiO2 favoured"}, "rev-vdW-DF2, if a metal atom can join or leave the film with one halogen, as at a kink": {"50 to 125 °C": "no growth of RhSi", "150 to 275 °C": "no growth of RhSi, with solid SiO2 favoured", "300 to 325 °C": "self-limited growth, off the film's composition", "350 to 375 °C": "self-limited growth, off the film's composition, with solid C favoured", "400 to 650 °C": "self-limited growth, off the film's composition"}}, "one_simulated_cycle": {"about": "Cycle 75 of rev-vdW-DF2's simulation at 350 °C, on each nm². Only the largest amounts are given.", "doses": [{"dose": "Rh(acac)(CO)2", "gases_given_off_less_taken_up": {"CO(g)": 5.9, "Rh(acac)(CO)2(g)": -3.0, "CH2CO(g)": 3.0, "H2(g)": 1.6, "H2O(g)": 0.11, "C2H2(g)": 0.082, "CO2(g)": 0.036}, "left_after_its_purge": {"CH3C(CH)O*": 4.3, "O*": 1.5, "CH3C(C)O*": 0.66, "Cl*": 0.064, "Rh*": 0.061}, "change_in_solids": {"Rh(s)": 3.0}}, {"dose": "SiCl4", "gases_given_off_less_taken_up": {"SiCl4(g)": -0.37, "H2(g)": 0.084, "H2O(g)": 0.015}, "left_after_its_purge": {"CH3C(CH)O*": 4.1, "Cl*": 1.6, "O*": 1.5, "CH3C(C)O*": 0.86, "Rh*": 0.061}, "change_in_solids": {"Rh(s)": -0.75, "Rh2Si(s)": 0.37}}, {"dose": "H2", "gases_given_off_less_taken_up": {"H2(g)": -4.0, "H2O(g)": 2.5, "CH3CCH(g)": 2.1, "HCl(g)": 1.5, "CH3CHCH2(g)": 0.59, "C2H2(g)": 0.1, "CO2(g)": 0.095}, "left_after_its_purge": {"CH3C(CH)O*": 1.0, "CH3C(C)O*": 0.94, "OH*": 0.91, "O*": 0.8, "Cl*": 0.064, "Rh*": 0.061}, "change_in_solids": {}}]}, "simulated_window_up_to_400_°C": {"rev-vdW-DF2": "none", "r²SCAN+rVV10": "none", "optB88-vdW": "none", "RPBE": "none", "agreement": "No functional has one.", "rev-vdW-DF2, if every adsorbate crowds every other": "none", "rev-vdW-DF2, if a metal atom can join or leave the film with one halogen, as at a kink": "none", "self-limited growth, without the window's other conditions": {"rev-vdW-DF2": "300 to 400 °C", "r²SCAN+rVV10": "325 to 400 °C", "optB88-vdW": "250 to 400 °C", "RPBE": "250 to 400 °C"}}}